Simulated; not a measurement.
{"formula": "GaTeF", "space_group": "Pnnm", "property": "effective masses", "method": {"name": "r²SCAN+rVV10 without spin–orbit coupling or phonons, as the bare bands' conductivity masses, averaged over each edge's carriers at 300 K", "program": "The DFT code and BoltzTraP2 26.3.1", "known_error": "In our tests against HSE06 with spin–orbit coupling, r²SCAN's mean masses were 8% off for the electrons of 12 semiconductors and 13% off for the holes of nine, which were mostly too light."}, "notes": ["The layers lie in the ac plane.", "A carrier's mass is the harmonic mean over directions.", "The distance to the next band is the least at one k-point, among the states within 0.1 eV of the edge.", "Spin–orbit coupling on its heavy atoms can change the masses markedly.", "Coordinates of k are in the reciprocal axes of the conventional cell.", "The remaining notes are on the crystal's structure and ground state.", "The gap in r²SCAN+rVV10 is typically 20 to 30% too narrow, by our tests.", "With spin–orbit coupling a gap in r²SCAN+rVV10 is usually too narrow, so it needn't be nearer the real one than the gap without."], "values": {"electron_mass_mₑ": 0.42, "electron_masses_by_direction_mₑ": {"along c": 0.18, "along a": 0.81, "along b": 2.4}, "electron_mass_within_layers_mₑ": 0.3, "electron_density_of_states_mass_mₑ": 1.3, "effective_density_of_conduction_states_at_300_K_per_cm3": 3.5e+19, "conduction_bottom_at": "near k = (0.23, 0, 0)", "distance_to_the_next_conduction_band_eV": 0.0, "hole_mass_mₑ": 0.93, "hole_masses_by_direction_mₑ": {"along c": 0.72, "along b": 0.83, "along a": 1.6}, "hole_mass_within_layers_mₑ": 0.99, "hole_density_of_states_mass_mₑ": 2.4, "effective_density_of_valence_states_at_300_K_per_cm3": 9.3e+19, "valence_top_at": "Γ", "distance_to_the_next_valence_band_eV": 0.0}, "structure": {"cell": {"a": 5.364, "b": 12.449, "c": 4.113}, "sites": [["Ga", "4g", -0.0107, 0.1763, 0], ["Te", "4g", 0.2008, 0.3667, 0], ["F", "4g", 0.2329, 0.0777, 0]], "relaxed_in": "r²SCAN+rVV10", "starting_structure": "a calculated one from the Open Quantum Materials Database"}, "ground_state": {"method": "r²SCAN+rVV10", "program": "dft", "energy_above_hull_meV_per_atom": 98, "magnetic_order": "none"}, "run_times": {"this_property": ["r²SCAN+rVV10 single point with band energies, 6 runs (12 atoms, 40 k-points): from 4 s (bands at 48 k-points) to 19 s (bands at 320 k-points) on 16 vCPUs, summing to 72 s.", "r²SCAN+rVV10 single point with band energies (12 atoms, 40 k-points, bands at 1 k-point): 8 s on 4 vCPUs (AMD EPYC).", "BoltzTraP2, band interpolation and Boltzmann transport (12 atoms, 7 bands, 675 irreducible k-points): 24 s on 4 vCPUs (AMD EPYC).", "Together these used 21 vCPU-minutes."]}}